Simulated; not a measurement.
{"formula": "TlNiCo3O8", "space_group": "C2/m", "property": "refractive index and optical absorption", "method": {"name": "r²SCAN+U by independent particles, moved to HSE06's gap, without excitons, local fields, phonons or spin–orbit coupling", "program": "dft", "known_error": "We have no test on magnets, and in our tests on 54 other crystals with direct gaps over 1.2 eV, it missed the refractive index measured below the gap by 3% on average."}, "notes": ["HSE06 can hold up moments and open a false gap in a compound that is really a metal, as many with one d electron or a mixed valence are.", "The onsets share the error of HSE06's gap. In our tests on 44 magnetic insulators of 3d metals, HSE06 missed the measured gap, mostly an edge of absorption, by 0.7 eV on average, and was usually too wide.", "The remaining notes are on the crystal's structure and ground state.", "In our tests on oxides, the gap in r²SCAN with a U missed measured ones by 0.5 eV on average, and was about as often too wide as too narrow.", "r²SCAN+U can choose the wrong magnetic order, or give one to a crystal that really has none.", "With a U, an order of the d orbitals can distort a crystal far more than it really does."], "caution": "Some of these results are doubtful; see the notes after them.", "structure": {"cell": {"a": 9.811, "b": 5.621, "c": 6.526, "beta": 122.82}, "sites": [["Tl", "2a", 0, 0, 0], ["Ni", "2d", 0, 0.5, 0.5], ["Co", "2c", 0, 0, 0.5], ["Co", "4f", 0.25, 0.25, 0.5], ["O", "4i", 0.2244, 0, 0.6713], ["O", "4i", 0.2463, 0, 0.3027], ["O", "8j", 0.0214, 0.2492, 0.3244]], "relaxed_in": "r²SCAN+U (U = 2.4 eV on Ni and 2.3 eV on Co)", "starting_structure": "a calculated one, made by putting other elements into a structure from the Materials Project or the Crystallography Open Database and relaxing it with the learned potential PET-OMat"}, "values": {"refractive_index_at_long_wavelengths": 2.75, "electronic_permittivity": 7.54, "refractive_index_at_589_nm": 3.17, "refractive_index_at_589_nm_by_polarisation": {"at 5° from a": 3.03, "nearly perpendicular to the ab plane": 3.04, "along b": 3.52}, "birefringence_at_long_wavelengths": 0.406, "birefringence_at_589_nm": 0.494, "abbe_number": null, "onset_of_direct_absorption_at_1_per_μm_eV": 1.6, "onset_above_band_gap_eV": 0.33, "onset_of_direct_absorption_at_10_per_μm_eV": 1.89, "direct_absorption_at_589_nm_per_μm": 17, "efficiency_of_an_ideal_solar_cell_0.5_μm_thick_by_direct_absorption_percent": 23.5}, "ground_state": {"method": "r²SCAN+U", "program": "dft", "energy_above_hull_meV_per_atom": 87, "magnetic_order": "antiferromagnetic"}, "notes_on_the_results": {"notes": ["Every transition is moved up by 1.08 eV, which makes the least direct gap 1.47 eV, as in HSE06. The band gap in HSE06 is 1.26 eV, and without phonons nothing is absorbed between the two.", "The transition across r²SCAN+U's least direct gap is forbidden or nearly so: its Kane energy 2|p|²/m is under 0.01 eV. No transition at that point up to 3.0 eV higher has a mean Kane energy of 1 eV.", "Some polarisation reaches 1 per μm at 1.57 eV, and at 1.96 eV all of them do, a spread of 0.39 eV. The first polarisation lies along b and the last perpendicular to the ab plane, 90° apart.", "Up to 8 eV, the mean ε₂, smoothed by 0.1 eV, has peaks of 5.4 at 2.2 eV, 7.4 at 3.7 eV and 7.6 at 5.4 eV.", "Light of 589 nm lies above the direct gap, so the index there is the real part of a complex one, which we haven't tested and which can change fast with the wavelength. The mean index doesn't rise from 656 nm to 486, where it is 3.54 and 2.71, so it has no Abbe number.", "Sunlight (AM1.5G) offers 37.0 mA/cm² above the band gap of 1.26 eV, of which a film 500 nm thick on a mirror, with no reflection at its front, absorbs 26.6 by direct transitions. With only the radiative loss of a perfect absorber with that gap, a film's efficiency would be 23.5%. That is as uncertain as the absorption near the edge.", "The shift exceeds the gap that it corrects, so the strength of the absorption near the edge is uncertain. Where that absorption is strong, the index is uncertain too, even at long wavelengths. In a magnet one shift for all transitions is crude, and those within an ion's own shell, which colour many such crystals, are missing. If p, d or f levels of Tl form a band edge, spin–orbit coupling mixes them, which can brighten a weak or forbidden transition, though not one that parity forbids, and can shrink the spread between polarisations.", "The remaining notes are on the crystal's structure and ground state.", "The crystal's relaxation began in space group R-3m with 13 atoms in the primitive cell, and didn't keep that symmetry."]}, "run_times": {"this_property": ["HSE06 single point with band energies (26 atoms, 30 k-points, bands at 6 k-points, spin-polarised): 66 s on 16 vCPUs (AMD EPYC).", "r²SCAN+U single point with independent-particle optics (26 atoms, 144 k-points, 240 bands, k·p interpolation between the k-points, spin-polarised): 3.4 min on 16 vCPUs (AMD EPYC).", "r²SCAN+U single point with independent-particle optics (26 atoms, 144 k-points, 1 k-point for the optics, 70 empty bands, spin-polarised): 5.4 min on 16 vCPUs (Intel Xeon).", "Together these used 2.6 vCPU-hours."]}}